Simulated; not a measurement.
{"formula": "Sr3Mg2In7", "space_group": "R-3m", "property": "plasma frequency and Fermi velocity", "method": {"name": "r²SCAN", "program": "The DFT code and BoltzTraP2 26.3.1", "known_error": "In our tests on 28 metals, its plasma frequencies missed the measured ones by 13% in the median and were mostly too high, most of all in the magnets Fe and FeSn, at 1.7 and 2.6 times the measured."}, "notes": ["BoltzTraP2 interpolated the bands from 512 irreducible k-points. The sums over the Fermi surface are at 300 K, without spin–orbit coupling. The plasma frequency is Drude's, unscreened. All electrons are taken to have one mean free path λ, which isn't calculated. Correlations that make electrons heavier are left out."], "values": {"plasma_frequency_eV": 4.91, "rms_fermi_velocity_1e5_m_per_s": 7.79, "resistivity_times_mean_free_path_1e-16_ohm_m2": 17.2, "lowest_plasma_frequency_eV": 3.97, "highest_plasma_frequency_eV": 5.32, "resistivity_times_mean_free_path_along_best_axis_1e-16_ohm_m2": 15.0, "resistivity_times_mean_free_path_along_worst_axis_1e-16_ohm_m2": 24.5}, "structure": {"cell": {"a": 6.313, "c": 29.103}, "sites": [["Sr", "3a", 0, 0, 0], ["Sr", "6c", 0, 0, 0.1415], ["Mg", "6c", 0, 0, 0.3356], ["In", "3b", 0, 0, 0.5], ["In", "18h", 0.1625, 0.8375, 0.2513]], "relaxed_in": "r²SCAN", "starting_structure": "a calculated one from the Alexandria database"}, "ground_state": {"method": "r²SCAN", "program": "dft", "energy_above_hull_meV_per_atom": 75, "magnetic_order": "none"}, "notes_on_the_results": {"notes": ["The plasma frequency is 5.32 eV in the ab plane and 3.97 along c, with a root mean square of 4.91. On their own k-mesh, these sums have 0.42 states per eV and atom at the Fermi level.", "The resistivity times λ is 15.0 × 10⁻¹⁶ Ω m² in the ab plane and 24.5 along c, with a harmonic mean of 17.2."]}, "run_times": {"this_property": ["r²SCAN single point with band energies, 7 runs (12 atoms, 196 k-points): from 9 s (bands at 35 k-points) to 31 s (bands at 512 k-points) on 16 vCPUs (AMD EPYC), summing to 2.5 min.", "BoltzTraP2, band interpolation and Boltzmann transport, 4 runs (12 atoms): from 6 s (6 bands, 35 irreducible k-points) to 10 s (7 bands, 213 irreducible k-points) on 4 vCPUs (AMD EPYC), summing to 32 s.", "Together these used 42 vCPU-minutes."]}}